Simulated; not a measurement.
{"formula": "LaB3O6", "space_group": "P2_1/c", "property": "infrared spectrum", "method": {"name": "r²SCAN, from the harmonic vibrations at Γ and the Born charges", "program": "dft", "known_error": "In our tests of r²SCAN on 200 measured infrared and Raman lines of 41 crystals, half of the frequencies were within 1.6% and nine in ten within 7%, soft ones worst, but no intensity was compared with a measurement."}, "notes": ["By symmetry, the optical modes are 30Ag + 30Bg, seen in Raman spectra alone; and 29Au + 28Bu, seen in infrared spectra alone.", "Only a few kinds of bond are examined in naming a mode's motion, so it may also stretch others.", "The lines are at their harmonic, transverse frequencies. Stability away from Γ wasn't calculated. Intensities are areas, averaged over directions and for a mole of the formula as it's written. A relative one has the largest as 100, and is null where symmetry forbids the line. Brackets give the direction of the field that is absorbed. Only the main shares of the kinetic energy are given.", "The remaining notes are on the crystal's structure and ground state.", "The measured crystal that matches it was made under high pressure, and may be only metastable at normal pressure.", "The gap in r²SCAN is typically 20 to 30% too narrow, by our tests."], "values": {"infrared_active_lines": 57, "strongest_line_cm-1": 973, "its_intensity_km_per_mol": 1264, "total_intensity_km_per_mol": 10232, "highest_polar_longitudinal_frequency_cm-1": 1275, "lines": [{"frequency_cm-1": 60, "symmetry": "Bg", "relative_intensity": null, "raman_active": true, "kinetic_energy": "O 58%, La 37%"}, {"frequency_cm-1": 76, "symmetry": "Au (∥ b)", "relative_intensity": 2, "raman_active": false, "kinetic_energy": "La 78%, O 18%"}, {"frequency_cm-1": 81, "symmetry": "Ag", "relative_intensity": null, "raman_active": true, "kinetic_energy": "La 79%, O 16%"}, {"frequency_cm-1": 92, "symmetry": "Ag", "relative_intensity": null, "raman_active": true, "kinetic_energy": "La 68%, O 25%"}, {"frequency_cm-1": 96, "symmetry": "Au (∥ b)", "relative_intensity": 0, "raman_active": false, "kinetic_energy": "La 64%, O 29%"}, {"frequency_cm-1": 99, "symmetry": "Bg", "relative_intensity": null, "raman_active": true, "kinetic_energy": "La 91%"}, {"frequency_cm-1": 106, "symmetry": "Au (∥ b)", "relative_intensity": 10, "raman_active": false, "kinetic_energy": "La 50%, O 39%"}, {"frequency_cm-1": 110, "symmetry": "Bu (⊥ b)", "relative_intensity": 0, "raman_active": false, "kinetic_energy": "La 97%"}, {"frequency_cm-1": 115, "symmetry": "Ag", "relative_intensity": null, "raman_active": true, "kinetic_energy": "La 86%"}, {"frequency_cm-1": 127, "symmetry": "Bu (⊥ b)", "relative_intensity": 17, "raman_active": false, "kinetic_energy": "O 47%, La 42%"}, {"frequency_cm-1": 135, "symmetry": "Bg", "relative_intensity": null, "raman_active": true, "kinetic_energy": "La 82%, O 17%"}, {"frequency_cm-1": 174, "symmetry": "Ag", "relative_intensity": null, "raman_active": true, "kinetic_energy": "O 48%, La 45%"}, {"frequency_cm-1": 176, "symmetry": "Bg", "relative_intensity": null, "raman_active": true, "kinetic_energy": "La 68%, O 30%"}, {"frequency_cm-1": 178, "symmetry": "Au (∥ b)", "relative_intensity": 4, "raman_active": false, "kinetic_energy": "O 69%, La 23%"}, {"frequency_cm-1": 188, "symmetry": "Bu (⊥ b)", "relative_intensity": 29, "raman_active": false, "kinetic_energy": "La 46%, O 44%"}, {"frequency_cm-1": 194, "symmetry": "Bg", "relative_intensity": null, "raman_active": true, "kinetic_energy": "O 88%"}, {"frequency_cm-1": 197, "symmetry": "Ag", "relative_intensity": null, "raman_active": true, "kinetic_energy": "O 75%"}, {"frequency_cm-1": 207, "symmetry": "Au (∥ b)", "relative_intensity": 3, "raman_active": false, "kinetic_energy": "O 75%, B 15%"}, {"frequency_cm-1": 224, "symmetry": "Bg", "relative_intensity": null, "raman_active": true, "kinetic_energy": "O 80%"}, {"frequency_cm-1": 227, "symmetry": "Au (∥ b)", "relative_intensity": 3, "raman_active": false, "kinetic_energy": "O 73%, La 18%"}, {"frequency_cm-1": 228, "symmetry": "Ag", "relative_intensity": null, "raman_active": true, "kinetic_energy": "O 87%"}, {"frequency_cm-1": 229, "symmetry": "Bu (⊥ b)", "relative_intensity": 1, "raman_active": false, "kinetic_energy": "O 84%"}, {"frequency_cm-1": 249, "symmetry": "Bu (⊥ b)", "relative_intensity": 8, "raman_active": false, "kinetic_energy": "O 90%"}, {"frequency_cm-1": 266, "symmetry": "Ag", "relative_intensity": null, "raman_active": true, "kinetic_energy": "O 97%"}, {"frequency_cm-1": 274, "symmetry": "Bg", "relative_intensity": null, "raman_active": true, "kinetic_energy": "O 84%, B 16%"}, {"frequency_cm-1": 281, "symmetry": "Ag", "relative_intensity": null, "raman_active": true, "kinetic_energy": "O 80%, B 16%"}, {"frequency_cm-1": 290, "symmetry": "Au (∥ b)", "relative_intensity": 0, "raman_active": false, "kinetic_energy": "O 92%"}, {"frequency_cm-1": 305, "symmetry": "Ag", "relative_intensity": null, "raman_active": true, "kinetic_energy": "O 89%"}, {"frequency_cm-1": 315, "symmetry": "Bu (⊥ b)", "relative_intensity": 1, "raman_active": false, "kinetic_energy": "O 84%, B 16%"}, {"frequency_cm-1": 316, "symmetry": "Au (∥ b)", "relative_intensity": 1, "raman_active": false, "kinetic_energy": "O 87%"}, {"frequency_cm-1": 320, "symmetry": "Bg", "relative_intensity": null, "raman_active": true, "kinetic_energy": "O 81%, B 19%"}, {"frequency_cm-1": 356, "symmetry": "Bg", "relative_intensity": null, "raman_active": true, "kinetic_energy": "O 89%"}, {"frequency_cm-1": 362, "symmetry": "Bu (⊥ b)", "relative_intensity": 0, "raman_active": false, "kinetic_energy": "O 94%"}, {"frequency_cm-1": 367, "symmetry": "Ag", "relative_intensity": null, "raman_active": true, "kinetic_energy": "O 88%"}, {"frequency_cm-1": 372, "symmetry": "Bu (⊥ b)", "relative_intensity": 0, "raman_active": false, "kinetic_energy": "O 93%"}, {"frequency_cm-1": 379, "symmetry": "Bg", "relative_intensity": null, "raman_active": true, "kinetic_energy": "O 86%"}, {"frequency_cm-1": 400, "symmetry": "Au (∥ b)", "relative_intensity": 0, "raman_active": false, "kinetic_energy": "O 95%"}, {"frequency_cm-1": 408, "symmetry": "Ag", "relative_intensity": null, "raman_active": true, "kinetic_energy": "O 88%"}, {"frequency_cm-1": 418, "symmetry": "Au (∥ b)", "relative_intensity": 1, "raman_active": false, "kinetic_energy": "O 91%"}, {"frequency_cm-1": 418, "symmetry": "Bu (⊥ b)", "relative_intensity": 5, "raman_active": false, "kinetic_energy": "O 95%"}, {"frequency_cm-1": 422, "symmetry": "Bg", "relative_intensity": null, "raman_active": true, "kinetic_energy": "O 79%, B 21%"}, {"frequency_cm-1": 462, "symmetry": "Bg", "relative_intensity": null, "raman_active": true, "kinetic_energy": "O 84%, B 15%"}, {"frequency_cm-1": 463, "symmetry": "Bu (⊥ b)", "relative_intensity": 2, "raman_active": false, "kinetic_energy": "O 87%"}, {"frequency_cm-1": 469, "symmetry": "Ag", "relative_intensity": null, "raman_active": true, "kinetic_energy": "O 95%"}, {"frequency_cm-1": 481, "symmetry": "Au (∥ b)", "relative_intensity": 0, "raman_active": false, "kinetic_energy": "O 87%"}, {"frequency_cm-1": 494, "symmetry": "Bg", "relative_intensity": null, "raman_active": true, "kinetic_energy": "O 81%, B 19%"}, {"frequency_cm-1": 509, "symmetry": "Bu (⊥ b)", "relative_intensity": 2, "raman_active": false, "kinetic_energy": "O 90%"}, {"frequency_cm-1": 517, "symmetry": "Au (∥ b)", "relative_intensity": 0, "raman_active": false, "kinetic_energy": "O 91%"}, {"frequency_cm-1": 528, "symmetry": "Bg", "relative_intensity": null, "raman_active": true, "kinetic_energy": "O 84%, B 15%"}, {"frequency_cm-1": 533, "symmetry": "Ag", "relative_intensity": null, "raman_active": true, "kinetic_energy": "O 85%"}, {"frequency_cm-1": 545, "symmetry": "Au (∥ b)", "relative_intensity": 2, "raman_active": false, "kinetic_energy": "O 94%"}, {"frequency_cm-1": 555, "symmetry": "Ag", "relative_intensity": null, "raman_active": true, "kinetic_energy": "O 71%, B 29%"}, {"frequency_cm-1": 563, "symmetry": "Au (∥ b)", "relative_intensity": 5, "raman_active": false, "kinetic_energy": "O 84%, B 16%"}, {"frequency_cm-1": 569, "symmetry": "Bu (⊥ b)", "relative_intensity": 4, "raman_active": false, "kinetic_energy": "O 76%, B 23%"}, {"frequency_cm-1": 573, "symmetry": "Bg", "relative_intensity": null, "raman_active": true, "kinetic_energy": "O 77%, B 23%"}, {"frequency_cm-1": 581, "symmetry": "Bu (⊥ b)", "relative_intensity": 1, "raman_active": false, "kinetic_energy": "O 91%"}, {"frequency_cm-1": 596, "symmetry": "Ag", "relative_intensity": null, "raman_active": true, "kinetic_energy": "O 85%"}, {"frequency_cm-1": 609, "symmetry": "Bg", "relative_intensity": null, "raman_active": true, "kinetic_energy": "O 78%, B 22%"}, {"frequency_cm-1": 614, "symmetry": "Bu (⊥ b)", "relative_intensity": 0, "raman_active": false, "kinetic_energy": "O 77%, B 23%"}, {"frequency_cm-1": 622, "symmetry": "Ag", "relative_intensity": null, "raman_active": true, "kinetic_energy": "O 63%, B 37%"}, {"frequency_cm-1": 649, "symmetry": "Ag", "relative_intensity": null, "raman_active": true, "kinetic_energy": "O 81%, B 19%"}, {"frequency_cm-1": 665, "symmetry": "Au (∥ b)", "relative_intensity": 15, "raman_active": false, "kinetic_energy": "O 74%, B 26%"}, {"frequency_cm-1": 676, "symmetry": "Bg", "relative_intensity": null, "raman_active": true, "kinetic_energy": "O 75%, B 25%"}, {"frequency_cm-1": 680, "symmetry": "Bu (⊥ b)", "relative_intensity": 19, "raman_active": false, "kinetic_energy": "O 54%, B 46%"}, {"frequency_cm-1": 702, "symmetry": "Au (∥ b)", "relative_intensity": 2, "raman_active": false, "kinetic_energy": "B 64%, O 36%"}, {"frequency_cm-1": 714, "symmetry": "Bu (⊥ b)", "relative_intensity": 43, "raman_active": false, "kinetic_energy": "O 55%, B 44%"}, {"frequency_cm-1": 717, "symmetry": "Ag", "relative_intensity": null, "raman_active": true, "kinetic_energy": "B 56%, O 44%"}, {"frequency_cm-1": 721, "symmetry": "Bg", "relative_intensity": null, "raman_active": true, "kinetic_energy": "O 54%, B 45%", "motion": "stretches B–O"}, {"frequency_cm-1": 742, "symmetry": "Au (∥ b)", "relative_intensity": 3, "raman_active": false, "kinetic_energy": "O 85%, B 15%", "motion": "stretches B–O"}, {"frequency_cm-1": 752, "symmetry": "Ag", "relative_intensity": null, "raman_active": true, "kinetic_energy": "O 57%, B 43%"}, {"frequency_cm-1": 756, "symmetry": "Bu (⊥ b)", "relative_intensity": 16, "raman_active": false, "kinetic_energy": "O 87%"}, {"frequency_cm-1": 757, "symmetry": "Au (∥ b)", "relative_intensity": 0, "raman_active": false, "kinetic_energy": "O 61%, B 39%"}, {"frequency_cm-1": 765, "symmetry": "Au (∥ b)", "relative_intensity": 7, "raman_active": false, "kinetic_energy": "B 51%, O 49%", "motion": "stretches B–O"}, {"frequency_cm-1": 774, "symmetry": "Bg", "relative_intensity": null, "raman_active": true, "kinetic_energy": "O 53%, B 47%", "motion": "stretches B–O"}, {"frequency_cm-1": 777, "symmetry": "Ag", "relative_intensity": null, "raman_active": true, "kinetic_energy": "O 82%, B 18%", "motion": "stretches B–O"}, {"frequency_cm-1": 783, "symmetry": "Bu (⊥ b)", "relative_intensity": 78, "raman_active": false, "kinetic_energy": "O 53%, B 47%", "motion": "stretches B–O"}, {"frequency_cm-1": 784, "symmetry": "Bg", "relative_intensity": null, "raman_active": true, "kinetic_energy": "O 66%, B 34%"}, {"frequency_cm-1": 800, "symmetry": "Au (∥ b)", "relative_intensity": 2, "raman_active": false, "kinetic_energy": "O 76%, B 24%", "motion": "stretches B–O"}, {"frequency_cm-1": 806, "symmetry": "Bg", "relative_intensity": null, "raman_active": true, "kinetic_energy": "O 88%"}, {"frequency_cm-1": 808, "symmetry": "Ag", "relative_intensity": null, "raman_active": true, "kinetic_energy": "O 75%, B 25%", "motion": "stretches B–O"}, {"frequency_cm-1": 813, "symmetry": "Bu (⊥ b)", "relative_intensity": 17, "raman_active": false, "kinetic_energy": "O 78%, B 22%", "motion": "stretches B–O"}, {"frequency_cm-1": 852, "symmetry": "Bg", "relative_intensity": null, "raman_active": true, "kinetic_energy": "O 76%, B 24%", "motion": "stretches B–O"}, {"frequency_cm-1": 864, "symmetry": "Au (∥ b)", "relative_intensity": 2, "raman_active": false, "kinetic_energy": "O 70%, B 30%", "motion": "stretches B–O"}, {"frequency_cm-1": 871, "symmetry": "Ag", "relative_intensity": null, "raman_active": true, "kinetic_energy": "O 69%, B 31%", "motion": "stretches B–O"}, {"frequency_cm-1": 890, "symmetry": "Bu (⊥ b)", "relative_intensity": 11, "raman_active": false, "kinetic_energy": "O 51%, B 49%", "motion": "stretches B–O"}, {"frequency_cm-1": 903, "symmetry": "Bu (⊥ b)", "relative_intensity": 39, "raman_active": false, "kinetic_energy": "O 67%, B 32%", "motion": "stretches B–O"}, {"frequency_cm-1": 907, "symmetry": "Au (∥ b)", "relative_intensity": 3, "raman_active": false, "kinetic_energy": "O 59%, B 40%", "motion": "stretches B–O"}, {"frequency_cm-1": 924, "symmetry": "Ag", "relative_intensity": null, "raman_active": true, "kinetic_energy": "B 57%, O 43%", "motion": "stretches B–O"}, {"frequency_cm-1": 932, "symmetry": "Ag", "relative_intensity": null, "raman_active": true, "kinetic_energy": "B 63%, O 37%", "motion": "stretches B–O"}, {"frequency_cm-1": 935, "symmetry": "Au (∥ b)", "relative_intensity": 63, "raman_active": false, "kinetic_energy": "B 62%, O 38%", "motion": "stretches B–O"}, {"frequency_cm-1": 958, "symmetry": "Bu (⊥ b)", "relative_intensity": 52, "raman_active": false, "kinetic_energy": "B 65%, O 35%", "motion": "stretches B–O"}, {"frequency_cm-1": 964, "symmetry": "Bg", "relative_intensity": null, "raman_active": true, "kinetic_energy": "B 83%, O 17%", "motion": "stretches B–O"}, {"frequency_cm-1": 972, "symmetry": "Bg", "relative_intensity": null, "raman_active": true, "kinetic_energy": "B 74%, O 26%", "motion": "stretches B–O"}, {"frequency_cm-1": 973, "symmetry": "Au (∥ b)", "relative_intensity": 100, "raman_active": false, "kinetic_energy": "B 66%, O 34%", "motion": "stretches B–O"}, {"frequency_cm-1": 973, "symmetry": "Ag", "relative_intensity": null, "raman_active": true, "kinetic_energy": "B 75%, O 25%", "motion": "stretches B–O"}, {"frequency_cm-1": 978, "symmetry": "Bu (⊥ b)", "relative_intensity": 10, "raman_active": false, "kinetic_energy": "B 68%, O 32%", "motion": "stretches B–O"}, {"frequency_cm-1": 988, "symmetry": "Bu (⊥ b)", "relative_intensity": 52, "raman_active": false, "kinetic_energy": "B 89%", "motion": "stretches B–O"}, {"frequency_cm-1": 994, "symmetry": "Bg", "relative_intensity": null, "raman_active": true, "kinetic_energy": "B 59%, O 41%", "motion": "stretches B–O"}, {"frequency_cm-1": 1003, "symmetry": "Ag", "relative_intensity": null, "raman_active": true, "kinetic_energy": "B 59%, O 41%", "motion": "stretches B–O"}, {"frequency_cm-1": 1006, "symmetry": "Au (∥ b)", "relative_intensity": 5, "raman_active": false, "kinetic_energy": "B 80%, O 20%", "motion": "stretches B–O"}, {"frequency_cm-1": 1021, "symmetry": "Bg", "relative_intensity": null, "raman_active": true, "kinetic_energy": "B 69%, O 31%", "motion": "stretches B–O"}, {"frequency_cm-1": 1024, "symmetry": "Au (∥ b)", "relative_intensity": 31, "raman_active": false, "kinetic_energy": "B 85%, O 15%", "motion": "stretches B–O"}, {"frequency_cm-1": 1026, "symmetry": "Bu (⊥ b)", "relative_intensity": 22, "raman_active": false, "kinetic_energy": "B 83%, O 17%", "motion": "stretches B–O"}, {"frequency_cm-1": 1032, "symmetry": "Bg", "relative_intensity": null, "raman_active": true, "kinetic_energy": "O 62%, B 38%", "motion": "stretches B–O"}, {"frequency_cm-1": 1038, "symmetry": "Ag", "relative_intensity": null, "raman_active": true, "kinetic_energy": "B 76%, O 24%", "motion": "stretches B–O"}, {"frequency_cm-1": 1067, "symmetry": "Bu (⊥ b)", "relative_intensity": 27, "raman_active": false, "kinetic_energy": "B 52%, O 48%", "motion": "stretches B–O"}, {"frequency_cm-1": 1068, "symmetry": "Au (∥ b)", "relative_intensity": 0, "raman_active": false, "kinetic_energy": "B 62%, O 38%", "motion": "stretches B–O"}, {"frequency_cm-1": 1086, "symmetry": "Ag", "relative_intensity": null, "raman_active": true, "kinetic_energy": "B 78%, O 22%", "motion": "stretches B–O"}, {"frequency_cm-1": 1087, "symmetry": "Ag", "relative_intensity": null, "raman_active": true, "kinetic_energy": "B 52%, O 48%", "motion": "stretches B–O"}, {"frequency_cm-1": 1097, "symmetry": "Bg", "relative_intensity": null, "raman_active": true, "kinetic_energy": "B 70%, O 30%", "motion": "stretches B–O"}, {"frequency_cm-1": 1127, "symmetry": "Ag", "relative_intensity": null, "raman_active": true, "kinetic_energy": "B 52%, O 48%", "motion": "stretches B–O"}, {"frequency_cm-1": 1135, "symmetry": "Bg", "relative_intensity": null, "raman_active": true, "kinetic_energy": "B 60%, O 40%", "motion": "stretches B–O"}, {"frequency_cm-1": 1136, "symmetry": "Bu (⊥ b)", "relative_intensity": 63, "raman_active": false, "kinetic_energy": "B 58%, O 42%", "motion": "stretches B–O"}, {"frequency_cm-1": 1165, "symmetry": "Au (∥ b)", "relative_intensity": 2, "raman_active": false, "kinetic_energy": "B 62%, O 38%", "motion": "stretches B–O"}, {"frequency_cm-1": 1179, "symmetry": "Au (∥ b)", "relative_intensity": 5, "raman_active": false, "kinetic_energy": "B 50%, O 50%", "motion": "stretches B–O"}, {"frequency_cm-1": 1186, "symmetry": "Bg", "relative_intensity": null, "raman_active": true, "kinetic_energy": "B 62%, O 38%", "motion": "stretches B–O"}, {"frequency_cm-1": 1220, "symmetry": "Bu (⊥ b)", "relative_intensity": 16, "raman_active": false, "kinetic_energy": "B 57%, O 42%", "motion": "stretches B–O"}]}, "structure": {"cell": {"a": 4.242, "b": 11.734, "c": 7.313, "beta": 91.14}, "sites": [["La", "4e", 0.2194, 0.1241, 0.3815], ["B", "4e", 0.1956, 0.0937, 0.874], ["B", "4e", 0.3112, 0.6218, 0.4274], ["B", "4e", 0.3233, 0.666, 0.7887], ["O", "4e", 0.153, 0.6275, 0.6104], ["O", "4e", 0.2066, 0.524, 0.3191], ["O", "4e", 0.2206, 0.7159, 0.3079], ["O", "4e", 0.2501, 0.5904, 0.9367], ["O", "4e", 0.3329, 0.1679, 0.7367], ["O", "4e", 0.3494, 0.1206, 0.0463]], "relaxed_in": "r²SCAN", "starting_structure": "a measured one from the Crystallography Open Database"}, "ground_state": {"method": "r²SCAN", "program": "dft", "energy_above_hull_meV_per_atom": 2, "magnetic_order": "none"}, "notes_on_the_results": {"notes": ["The Born charges, as means over directions and each element's atoms, are 4.22 for La, 2.54 for B and −1.98 for O. A line's dipole needn't follow from the mean Born charges, since their principal values run from −2.69 to −1.12 for O."]}, "run_times": {"this_property": ["r²SCAN DFPT Γ-point phonons, permittivity and Born charges with their ground state (40 atoms, 24 k-points, further k-points of its own for the field's response): 2.4 min on 16 vCPUs (AMD EPYC)."]}}